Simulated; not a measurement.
{"formula": "Pd5AuIn2", "space_group": "Pbam", "property": "orbital make-up of the electronic states", "method": {"name": "r²SCAN, with Löwdin's projections of the states", "program": "our DFT code", "known_error": "In our tests on 61 crystals, our DFT code and VASP agreed within 0.05 eV on a centre and 1 point on a share nine times in ten, but another choice of orbitals often changes a share by 10 to 60% of itself, and typically moves a centre by 0.1 eV, or by 0.3 for an early metal's d and 0.7 for a metal's p."}, "notes": ["Our DFT code projects the states on free atoms' orbitals, made orthogonal by Löwdin's method, and our own script averages over energy, so counts and shares are approximate.", "A shell's centre is the mean energy of the middle 80% of its filled states, over all its element's atoms, and its marks are the means around their 10% and 90% points. Its count includes its share of the bonds, so a formally empty shell has one too.", "Energies are from the Fermi level, and states are counted down to −12 eV, or −17 for In 5s and In 5p. A shell may have gaps between its marks, so its centre is a mean and needn't be a level. Weight in a distant band can pull a mark far out, and the centre too.", "Densities of states are of both spins, and are converged to about 5%, except beside narrow peaks and in dips. Those at the Fermi level are averaged over about 0.1 eV, so beside a steep edge they take in its tail.", "The rest of the states lies in shells that aren't named, such as most elements' outer s, or in no orbital, as between the atoms. Most metals' empty p shells aren't projected on, so their neighbours' counts and shares take in part of that weight.", "These states are calculated without spin–orbit coupling, which would split Au 5d and In 5p."], "structure": {"cell": {"a": 5.651, "b": 11.284, "c": 4.098}, "sites": [["Pd", "2a", 0, 0, 0], ["Pd", "4g", 0.0286, 0.2516, 0], ["Pd", "4h", 0.2323, 0.6221, 0.5], ["Au", "2c", 0, 0.5, 0], ["In", "4h", 0.223, 0.8688, 0.5]], "relaxed_in": "r²SCAN", "starting_structure": "a calculated one from the Alexandria database"}, "values": {"filled_shells": {"Pd 4d": {"electrons_per_atom": 9.4, "centre_eV": -2.41, "lower_mark_eV": -4.4, "upper_mark_eV": -0.8}, "Au 5d": {"electrons_per_atom": 9.7, "centre_eV": -4.29, "lower_mark_eV": -5.4, "upper_mark_eV": -1.8}, "In 5s": {"electrons_per_atom": 1.1, "centre_eV": -5.86, "lower_mark_eV": -7.9, "upper_mark_eV": -0.6}, "In 5p": {"electrons_per_atom": 1.9, "centre_eV": -3.77, "lower_mark_eV": -6.1, "upper_mark_eV": -1.2}}, "states_at_the_fermi_level_per_eV_per_atom": 0.34, "mean_states_per_eV_per_atom_in_ranges_from_the_fermi_level": {"−1.5 to 0 eV": 1.19, "−0.3 to 0 eV": 0.61, "0 to 0.3 eV": 0.25, "0 to 1.5 eV": 0.24}, "shares_at_the_fermi_level_percent": {"Pd 4d": 52, "In 5p": 13, "In 5s": 12, "Au 5d": 3, "the rest": 20}, "states_at_the_fermi_level_per_eV_per_atom_of_its_element": {"Pd 4d": 0.28, "Au 5d": 0.081, "In 5s": 0.16, "In 5p": 0.17}}, "ground_state": {"method": "r²SCAN", "program": "our DFT code", "energy_above_hull_meV_per_atom": 6, "magnetic_order": "none"}, "notes_on_the_results": {"notes": ["Within 1.5 eV of the Fermi level the density of states, per eV and atom and averaged over about 0.1 eV, is highest (1.89) at the lower end of that range. Within 1.5 eV of the Fermi level it is lowest (0.15) at +0.85 eV."]}, "run_times": {"this_property": ["Our DFT code, r²SCAN single point with density of states (16 atoms, 252 k-points, 1,152-point k-mesh for the density of states): 99 s on 16 vCPUs (Intel Xeon)."]}}